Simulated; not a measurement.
{"formula": "CaMg14VO16", "space_group": "P4/mmm", "property": "relaxed structure and formation energy", "method": {"name": "r²SCAN+U (U = 1 eV on V)", "program": "dft", "known_error": "On oxides and halides with a U in our tests, it missed measured formation enthalpies by 0.03 eV per atom and volumes by 1% on average. Its competing phases and elements may have used any of our builds. Put on one zero, their energies agreed within 0.13 meV per atom in nine of ten, but about one magnetic run in fifty ended in another state."}, "notes": ["A learned potential took the relaxation's first steps, and DFT finished it. No distortion of lower symmetry was looked for, except any that an order of spins or orbitals brings, so the crystal may be unstable against one.", "The hull is built from a list of measured and predicted phases of these elements, in the same method. Most of those were relaxed by a learned potential and then loosely by DFT, which in a few left the potential's cell as it was.", "The energies of the metals with a U, and of O₂, F₂ and Cl₂, each have a shift that is fitted to measured formation enthalpies.", "A label such as Mg1 counts that element's sites, in the structure's order.", "The formation energy is relative to fcc Ca, hcp Mg, V's fitted energy and O₂'s fitted energy.", "Our list of phases has no other structure of this formula, so none was compared.", "The relaxed crystal is itself among the listed phases, one from the Materials Project.", "In our tests on oxides, the gap in r²SCAN with a U missed measured ones by 0.5 eV on average, and was about as often too wide as too narrow.", "r²SCAN+U can choose the wrong magnetic order, or give one to a crystal that really has none."], "caution": "Some of these results are doubtful; see the notes after them.", "structure": {"cell": {"a": 8.511, "c": 4.276}, "sites": [["Ca", "1a", 0, 0, 0], ["Mg", "2f", 0, 0.5, 0], ["Mg", "4j", 0.2529, 0.2529, 0], ["Mg", "4m", 0.2559, 0, 0.5], ["Mg", "4o", 0.2497, 0.5, 0.5], ["V", "1c", 0.5, 0.5, 0], ["O", "1b", 0, 0, 0.5], ["O", "1d", 0.5, 0.5, 0.5], ["O", "2e", 0, 0.5, 0.5], ["O", "4k", 0.2504, 0.2504, 0.5], ["O", "4l", 0.2633, 0, 0], ["O", "4n", 0.2475, 0.5, 0]], "relaxed_in": "r²SCAN+U (U = 1 eV on V)", "before_relaxation": {"source": "a calculated one from the Materials Project", "space_group": "P4/mmm", "cell": {"a": 8.619, "c": 4.335}, "sites": [["Ca", "1a", 0, 0, 0], ["Mg", "2f", 0, 0.5, 0], ["Mg", "4j", 0.2529, 0.2529, 0], ["Mg", "4m", 0.2558, 0, 0.5], ["Mg", "4o", 0.2499, 0.5, 0.5], ["V", "1c", 0.5, 0.5, 0], ["O", "1b", 0, 0, 0.5], ["O", "1d", 0.5, 0.5, 0.5], ["O", "2e", 0, 0.5, 0.5], ["O", "4k", 0.2502, 0.2502, 0.5], ["O", "4l", 0.2631, 0, 0], ["O", "4n", 0.2476, 0.5, 0]]}}, "values": {"formation_energy_eV_per_atom": -2.965, "energy_above_hull_meV_per_atom": 43, "band_gap_eV": 2.4, "density_g_per_cm3": 3.68, "volume_Å3_per_atom": 9.68, "magnetic_order": "antiferromagnetic", "kind_of_order_is_decided_in_this_method": true, "net_moment_μB_per_formula_unit": 0.0, "dimensions_of_bonding": 3, "is_polar": false, "nearest_neighbours_Å": {"Mg–O": 2.01, "Ca–O": 2.14, "V–O": 2.14}, "neighbours": {"Ca": "6 O (2 at 2.14 and 4 at 2.24 Å) [CaO₆ octahedron]", "Mg1": "6 O (2 at 2.01, 2 at 2.11 and 2 at 2.14 Å) [MgO₆ octahedron]", "Mg2, Mg3 and Mg4": "6 O at 2.08 to 2.18 Å [MgO₆ octahedron, angles 86 to 95°]", "V": "6 O (2 at 2.14 and 4 at 2.15 Å) [VO₆ octahedron]", "O1": "2 Ca at 2.14 Å and 4 Mg at 2.18 Å", "O2": "4 Mg at 2.13 Å and 2 V at 2.14 Å", "O3 and O4": "6 Mg at 2.08 to 2.14 Å", "O5": "5 Mg (1 at 2.01, 2 at 2.14 and 2 at 2.15 Å) and 1 Ca at 2.24 Å", "O6": "5 Mg (2 at 2.10, 1 at 2.11 and 2 at 2.14 Å) and 1 V at 2.15 Å"}, "shortest_distances_of_other_pairs_Å": {"Mg–Mg": 2.97, "Mg–V": 2.97, "Ca–Mg": 3.04}, "lowest_mixture_of_other_formulas": [{"formula": "MgO", "space_group": "Fm-3m", "share_of_atoms": 0.875, "formation_energy_eV_per_atom": -3.047, "structure_is_from": "the Materials Project"}, {"formula": "CaV2O4", "space_group": "P2_1/c", "share_of_atoms": 0.073, "formation_energy_eV_per_atom": -2.81, "structure_is_from": "the Materials Project"}, {"formula": "CaO", "space_group": "Fm-3m", "share_of_atoms": 0.042, "formation_energy_eV_per_atom": -3.293, "structure_is_from": "the Materials Project"}, {"formula": "V", "share_of_atoms": 0.01}], "energy_above_that_mixture_meV_per_atom": 43}, "notes_on_the_results": {"notes": ["Through its 6 O, Ca shares edges with 12 Mg, and corners with 2 Ca (Ca–O–Ca 180°) and 4 Mg. Through its 6 O, each Mg shares edges with 0 to 2 Ca, 10 to 12 Mg and 0 to 2 V, and corners with 0 to 2 Ca, 2 to 6 Mg (Mg–O–Mg 175 to 180°) and 0 to 2 V. Through its 6 O, V shares edges with 12 Mg, and corners with 4 Mg and 2 V (V–O–V 180°).", "The lowest calculated mixture of competing phases rests on the fitted energy of V, with which that metal's compounds are usually off by 0.1 eV for each of its atoms, and seldom by over 0.3. Alloys and other metal-rich compounds of V are left out in r²SCAN+U, and one of them might lower the mixture.", "Occupations of the d shells' natural orbitals, out of 1 for each spin, with U = 1 eV on V: V, majority 0.99 × 3, 0.16 × 2 and minority 0.13 × 2, 0.05 × 3.", "Whether the band gap is direct is left open, since the calculated cell, of 64 atoms, is nearly 32 copies of a smaller one, whose bands it folds together."]}, "run_times": {"relaxation_and_ground_state": ["The learned potential PET-OMat, first guess at the structure, which DFT may not use (32 atoms): 10 s on 4 vCPUs (AMD EPYC).", "r²SCAN+U single point, 11 runs: from 9 s (32 atoms, 24 k-points, spin-polarised, light settings) to 55 s (64 atoms, 16 k-points, spin-polarised, light settings) on 4 vCPUs, summing to 4.4 min.", "r²SCAN+U single point (64 atoms, 72 k-points, spin-polarised): 25 s on 16 vCPUs (AMD EPYC).", "r²SCAN+U relaxation, 2 runs (spin-polarised): 16 s (32 atoms, 32 k-points, 5 steps) and 35 s (64 atoms, 72 k-points, 4 steps) on 16 vCPUs (AMD EPYC).", "r²SCAN+U single point with band energies (64 atoms, 72 k-points, bands at 51 k-points, spin-polarised): 86 s on 16 vCPUs (AMD EPYC).", "r²SCAN+U single point with band energies (64 atoms, 72 k-points, bands at 20 k-points, spin-polarised): 4 s on one H100 GPU.", "Together these used 62 vCPU-minutes and 4 s of an H100."]}}